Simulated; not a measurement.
{"formula": "C24H16N8O12", "space_group": "P-1", "property": "relaxed structure and formation energy", "method": {"name": "r²SCAN+rVV10", "program": "dft", "known_error": "On molecular and organic crystals with hydrogen in our tests, none with a Hubbard U, it put 14 formation energies 0.1 eV per atom below their measured enthalpies, and made volumes 5% too small, on average. Its competing phases and elements may have used any of our builds. Put on one zero, their energies agreed within 0.13 meV per atom in nine of ten, but about one magnetic run in fifty ended in another state."}, "notes": ["The hull is built from a list of measured and predicted phases of these elements, in the same method. Most of those were relaxed by a learned potential and then loosely by DFT, which in a few left the potential's cell as it was.", "The formation energy leaves out zero-point energy, which matters with so much hydrogen.", "The cohesive energy is relative to free atoms, and not to free molecules.", "An organic compound can lie far above the hull and still keep, since its bonds change only over high barriers.", "The groups are judged by their atoms' distances, and leave out bonds to metals.", "A label such as C1 counts that element's sites, in the structure's order.", "The formation energy is relative to graphite, H₂ molecules, O₂ molecules and N₂ molecules.", "Our list of phases has no other structure of this formula, so none was compared."], "caution": "Some of these results are doubtful; see the notes after them.", "structure": {"cell": {"a": 4.567, "b": 9.459, "c": 14.615, "alpha": 106.88, "beta": 94.2, "gamma": 94.55}, "sites": [["C", "2i", 0.0066, 0.2375, 0.1726], ["C", "2i", 0.0539, 0.6692, 0.957], ["C", "2i", 0.071, 0.7123, 0.4491], ["C", "2i", 0.0823, 0.7741, 0.2761], ["C", "2i", 0.0871, 0.1515, 0.654], ["C", "2i", 0.0978, 0.18, 0.5665], ["C", "2i", 0.1415, 0.2391, 0.9939], ["C", "2i", 0.1975, 0.1394, 0.128], ["C", "2i", 0.2383, 0.6323, 0.3808], ["C", "2i", 0.2433, 0.6645, 0.2936], ["C", "2i", 0.2656, 0.141, 0.0367], ["C", "2i", 0.4287, 0.584, 0.2184], ["H", "2i", 0.0501, 0.7553, 0.7556], ["H", "2i", 0.0915, 0.8004, 0.2091], ["H", "2i", 0.1659, 0.5943, 0.9878], ["H", "2i", 0.2034, 0.2438, 0.9247], ["H", "2i", 0.2322, 0.1216, 0.5129], ["H", "2i", 0.2965, 0.0664, 0.1633], ["H", "2i", 0.3038, 0.5786, 0.8126], ["H", "2i", 0.3639, 0.5471, 0.3948], ["O", "2i", 0.1013, 0.2549, 0.4027], ["O", "2i", 0.245, 0.6008, 0.5603], ["O", "2i", 0.2645, 0.0188, 0.7519], ["O", "2i", 0.4143, 0.9758, 0.6099], ["O", "2i", 0.4399, 0.5181, 0.7573], ["O", "2i", 0.4485, 0.6175, 0.144], ["N", "2i", 0.0719, 0.6836, 0.5426], ["N", "2i", 0.116, 0.6698, 0.8692], ["N", "2i", 0.2673, 0.04, 0.6734], ["N", "2i", 0.4607, 0.0493, 0.9823]], "relaxed_in": "r²SCAN+rVV10", "before_relaxation": {"source": "a measured one from the Crystallography Open Database", "space_group": "P-1", "cell": {"a": 4.642, "b": 9.923, "c": 14.773, "alpha": 106.14, "beta": 93.89, "gamma": 91.47}, "sites": [["C", "2i", 0.0108, 0.2375, 0.1723], ["C", "2i", 0.0402, 0.6707, 0.9537], ["C", "2i", 0.0735, 0.7138, 0.4477], ["C", "2i", 0.0814, 0.7711, 0.2762], ["C", "2i", 0.0868, 0.1553, 0.6545], ["C", "2i", 0.0942, 0.1816, 0.5687], ["C", "2i", 0.1542, 0.2381, 0.9982], ["C", "2i", 0.2007, 0.1411, 0.1281], ["C", "2i", 0.2409, 0.6349, 0.3798], ["C", "2i", 0.245, 0.6648, 0.2937], ["C", "2i", 0.2709, 0.1422, 0.0393], ["C", "2i", 0.428, 0.584, 0.218], ["H", "2i", 0.0362, 0.7612, 0.7673], ["H", "2i", 0.0847, 0.7926, 0.2188], ["H", "2i", 0.1256, 0.6076, 0.9823], ["H", "2i", 0.2047, 0.2418, 0.9391], ["H", "2i", 0.2085, 0.1307, 0.523], ["H", "2i", 0.2791, 0.0771, 0.1573], ["H", "2i", 0.338, 0.562, 0.802], ["H", "2i", 0.3485, 0.5631, 0.3918], ["O", "2i", 0.0945, 0.2527, 0.4051], ["O", "2i", 0.2384, 0.6015, 0.5576], ["O", "2i", 0.2639, 0.0244, 0.7512], ["O", "2i", 0.414, 0.9812, 0.6115], ["O", "2i", 0.4393, 0.5145, 0.7576], ["O", "2i", 0.4438, 0.6139, 0.145], ["N", "2i", 0.0728, 0.6849, 0.5398], ["N", "2i", 0.1084, 0.6707, 0.8684], ["N", "2i", 0.2666, 0.0448, 0.6739], ["N", "2i", 0.4712, 0.0494, 0.9843]]}}, "values": {"formation_energy_eV_per_atom": -0.152, "energy_above_hull_meV_per_atom": 454, "cohesive_energy_eV_per_atom": 5.07, "band_gap_eV": 1.81, "gap_is_direct": false, "least_direct_gap_eV": 1.85, "density_g_per_cm3": 1.69, "volume_Å3_per_atom": 9.99, "magnetic_order": "none", "covalent_groups_of_non_metals_per_formula_unit": {"C10H8N4": 1, "C7H4N2O6": 2}, "dimensions_of_bonding": 0, "is_polar": false, "nearest_neighbours_Å": {"C–H": 1.08, "H–O": 1.11, "O–N": 1.22, "C–O": 1.23, "N–N": 1.25, "C–N": 1.34, "C–C": 1.38}, "neighbours": {"C1 and C2": "1 H at 1.08 Å, 1 N at 1.34 Å and 1 C at 1.38 to 1.39 Å (N–C–C 121 to 122°)", "C3, C5 and C11": "2 C at 1.38 to 1.40 Å and 1 N at 1.42 to 1.47 Å", "C4, C6, C7, C8 and C9": "1 H at 1.08 Å and 2 C at 1.38 to 1.40 Å (C–C–C 117 to 119°)", "C10": "3 C (2 at 1.39 and 1 at 1.50 Å)", "C12": "2 O at 1.23 and 1.30 Å (126° apart) and 1 C at 1.50 Å", "H1, H2, H3, H4, H5, H6 and H8": "1 C at 1.08 Å", "H7": "1 O at 1.11 Å and 1 N at 1.40 Å", "O1, O2, O3 and O4": "1 N at 1.22 to 1.23 Å", "O5": "1 H at 1.11 Å and 1 C at 1.30 Å", "O6": "1 C at 1.23 Å", "N1 and N3": "2 O at 1.22 to 1.23 Å (124 to 125° apart) and 1 C at 1.46 to 1.47 Å", "N2": "2 C at 1.34 Å (C–N–C 120°) and 1 H at 1.40 Å", "N4": "1 N at 1.25 Å and 1 C at 1.42 Å (N–N–C 114°)"}, "lowest_mixture_of_other_formulas": [{"formula": "C3H3O3N3", "space_group": "C2/c", "share_of_atoms": 0.4, "formation_energy_eV_per_atom": -0.711, "structure_is_from": "the Materials Project"}, {"formula": "NH4HCO3", "space_group": "Pccn", "share_of_atoms": 0.333, "formation_energy_eV_per_atom": -0.965, "structure_is_from": "the Materials Project"}, {"formula": "C", "share_of_atoms": 0.267}], "energy_above_that_mixture_meV_per_atom": 454}, "measured": ["Measured at an unlisted temperature: a = 4.642 Å, b = 9.923 Å, c = 14.773 Å, α = 106.14°, β = 93.89° and γ = 91.47° (Ravat et al., Crystal Growth & Design, 2015; COD 4512879). The relaxed volume is 8.0% smaller. In the measured cell, the relaxed fractional coordinates put every atom but H within 0.09 Å of its measured place, and every H within 0.26 Å. A measured place of H is often rough, above all where it was found with X-rays, which hardly see H and put it too near the atom that it is bonded to. One N atom's nearest N in the measured crystal lies at 1.22 Å, and in the relaxed one those two lie 1.25 Å apart. Either the calculation or the measurement may be at fault, since published coordinates are often much less sure than the cell."], "notes_on_the_results": {"notes": ["DFT reaches this structure both by itself and after a learned potential has taken the relaxation's first steps. No distortion of lower symmetry was looked for, except any that an order of spins or orbitals brings, so the crystal may be unstable against one.", "Its volume ends 8% smaller than in the measured structure from which it began. The calculation leaves out thermal and zero-point expansion.", "The strongest bonds, judged by their lengths, form separate C₂₄H₁₆O₁₂N₈ groups, and the shortest contact between those is H–H at 2.20 Å. Between atoms other than H it is O–N at 2.88 Å.", "No moments survive from a start with parallel spins.", "The band gap is indirect, from a point near k = (0.37, 0.03, −0.59) to the zone-boundary point k = (0, 0.5, 0). The least direct gap lies at the zone-boundary point k = (0.5, −0.5, 0.5). Here k is in the reciprocal axes of the conventional cell.", "In our tests on crystals of molecules, so narrow a gap in r²SCAN+rVV10 was typically 25 to 40% narrower than HSE06's, which may itself be too narrow."]}, "run_times": {"relaxation_and_ground_state": ["The learned potential PET-MAD, first guess at the structure, which DFT may not use (60 atoms): 58 s on 4 vCPUs (AMD EPYC).", "r²SCAN+rVV10 single point, 2 runs (60 atoms, 16 k-points, spin-polarised): 14 s each on 16 vCPUs (AMD EPYC).", "r²SCAN+rVV10 relaxation, 5 runs (60 atoms): from 12 s (20 k-points, 2 steps) to 40 s (16 k-points, 15 steps) on 16 vCPUs, summing to 2.0 min.", "r²SCAN+rVV10 single point with band energies, 3 runs (60 atoms, 20 k-points): from 11 s (bands at 15 k-points) to 23 s (bands at 101 k-points) on 16 vCPUs (AMD EPYC), summing to 50 s.", "Together these used 57 vCPU-minutes."]}}